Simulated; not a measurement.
{"step": "N(CH3)2* → CH3NCH2* + H*", "face": "θ-CuAl₂(001)", "about": "Part of a network of reactions for the thermal atomic layer deposition of CuAl2 on itself. The slab was cut from the crystal at rev-vdW-DF2's lattice (a = 6.044, c = 4.870 Å), and is 7.1 Å thick, with its lowest 55% of atoms held and Al outermost. In rev-vdW-DF2 it had the lowest surface energy of 29 endings of 9 low-index faces that aren't polar, each in its smallest cell, at chemical potentials midway between those of the film's equilibria with its two neighbouring solids. In rev-vdW-DF2's tests of this slab with Cl, CO and an adatom, a finer k-mesh than the energies' moved an energy of adsorption by up to 0.07 eV (5.8%), a wider cell (where the site was the same) by 0.02 eV (1.8%), and more held layers by 0.10 eV (8.0%), where the percentages are of those energies' mean size. The film is taken to be this form of the crystal, though it may grow in another, or be amorphous.", "method": "Plane-wave PAW DFT in our DFT code. rev-vdW-DF2 made the structures and vibrations, from starts that learned potentials proposed, and r²SCAN+rVV10, optB88-vdW and RPBE are single points on those structures. optB88-vdW is close kin to rev-vdW-DF2, so their agreement shows little, and RPBE has no dispersion, so it binds large fragments too weakly. A star marks what is adsorbed. Each fragment is alone in its cell on a clean face, where a film that grows is crowded and rough. Energies are electronic, with no zero-point energy unless they say so. The slab is Al64Cu24, with its lowest 48 atoms held, in a cell of 1.46 nm² by 25 Å, with a dipole correction. Its k-mesh is 3×3 for structures and 3×3 for energies, which are extrapolated from a Gaussian smearing of 0.2 eV. Each energy had a search for lower electronic states. rev-vdW-DF2's also tested for a magnet, and the other methods have spin only where it found one. Wavenumbers are with the slab held still, so by the reduced mass the stretch of a bond to one of its atoms is too low, by up to about half where that atom is much the lighter. Reactants and products are each at their lowest found, and apart, from runs that aren't among those timed here. Atoms count as bonded within 1.22 times the sum of their covalent radii plus 0.1 Å, and hollows of different stacking aren't told apart.", "search": "The learned potential PET-MAD began 18 scans and 40 guesses with the bonds half made, and refined the lowest, which it also tried at 24 other places. Another learned potential climbed from 32 copies of the lowest tops. DFT tried 3 of the lowest paths, and a lower one may exist. Moves between sites and conformers are taken to be faster than the step. One calculator jumped between all these structures, which is the likely cause of any warning on its trajectory's energy.", "known_errors": ["Against 15 barriers of small molecules on Ru, Rh, Ir and NiAl, derived from measurements (three are those of functionals that match molecular beams, one of them RPBE), the mean absolute error was 0.41 eV (46% of the mean size) in rev-vdW-DF2, 0.50 (55%) in r²SCAN+rVV10, 0.35 (39%) in optB88-vdW and 0.16 (18%) in RPBE. On average rev-vdW-DF2 put the 7 from the gas 0.56 eV (77%) too low, the 5 splittings on the surface 0.29 eV (31%) too low and the 3 recombinations 0.28 eV (22%) too high. In rev-vdW-DF2, 29 differences between them of over 0.2 eV (0.87 on average) were 58% off, and 86% had the right sign. So rev-vdW-DF2 missed our pass mark (0.2 eV and 25%, with differences under 50% off and 85% right in sign). RPBE met it. Trends between faces are barely tested. No measured case had a halogen, a precursor or a large ligand, or was on Mo or a silicide.", "A random 162 steps were searched again on PET-MAD alone, about three times as hard and from another seed. In rev-vdW-DF2 its top was over 0.1 eV lower (about 14% of a typical barrier) in 24, and that much higher in 11. Only 10 of the lower ones were converged saddles that lead to the products, and those were at most 0.5 eV lower.", "As a test of the program alone, VASP made r²SCAN+rVV10 single points on the same structures for 1099 steps of smaller fragments without spin. Its barriers differed from our DFT code's by a mean 0.004 eV (0.6% of their mean size), and by at most 0.03."], "outcome": "The top is a saddle that was converged on DFT's forces, with a negative curvature along its mode. DFT relaxations from its two sides gave the structures before and after it. Those could stop at 0.05 eV/Å, so either may be a shelf and no true minimum.", "top_above_the_reactants_eV": {"rev-vdW-DF2": 0.96, "r²SCAN+rVV10": 1.19, "optB88-vdW": 0.91, "RPBE": 0.89, "range": "0.30 eV, 30% of their mean size (0.28 eV without RPBE)"}, "reaction_energy_eV": {"rev-vdW-DF2": -0.22, "r²SCAN+rVV10": -0.14, "optB88-vdW": -0.31, "RPBE": -0.16, "range": "0.17 eV, 82% of their mean size (0.17 eV without RPBE)", "signs": "agree"}, "rates": {"about": "By transition-state theory, at kT/h over the highest in free energy of the top and the two sides, with no tunnelling, diffusion or count of equivalent paths. Where two fragments meet, a constant is per site, and is to be multiplied by both coverages. The adsorbate's atoms vibrate harmonically on a rigid slab, with imaginary modes and those under 50 cm⁻¹ raised to that, which understates the entropy of what is loosely bound.", "°C": [200, 300, 400], "forward": {"rev-vdW-DF2_zero_point_change_to_the_top_eV": -0.14, "rev-vdW-DF2_prefactor_over_the_top_at_300_°C_per_s": "9.1e+12", "log10_rate_constant_per_s": {"rev-vdW-DF2": [4.2, 5.8, 6.9], "r²SCAN+rVV10": [1.7, 3.7, 5.1], "optB88-vdW": [4.7, 6.2, 7.3], "RPBE": [5.0, 6.4, 7.4], "range": [3.3, 2.7, 2.3], "range_without_RPBE": [3.0, 2.5, 2.2]}}, "backward": {"rev-vdW-DF2_zero_point_change_to_the_top_eV": 0.0, "rev-vdW-DF2_prefactor_over_the_top_at_300_°C_per_s": "5.6e+13", "log10_rate_constant_per_s": {"rev-vdW-DF2": [1.1, 3.4, 5.0], "r²SCAN+rVV10": [-0.5, 2.0, 3.8], "optB88-vdW": [0.7, 3.0, 4.7], "RPBE": [2.5, 4.5, 5.9], "range": [3.0, 2.5, 2.1], "range_without_RPBE": [1.6, 1.4, 1.2]}}}, "in_rev-vdW-DF2": {"apart": {"N(CH3)2*": "N to 2 Al", "CH3NCH2*": "C to 1 Al; N to 2 Al", "H*": "H to 1 Al"}, "along_the_path": {"before": {"eV_against_the_top_on_the_structures_mesh": -0.66, "parting_C6–H9_Å": 1.12, "bonded": "N to 1 Al"}, "top": {"eV_against_the_top_on_the_structures_mesh": 0.0, "parting_C6–H9_Å": 1.99, "bonded": "N to 1 Al; H to 1 Al"}, "after": {"eV_against_the_top_on_the_structures_mesh": -0.02, "parting_C6–H9_Å": 2.42, "bonded": "N to 1 Al; H to 1 Al"}}, "at_the_top": {"bonds_to_the_slab_Å": {"N5–Al(s)": [1.98], "H9–Al(s)": [1.67]}, "own_bonds_Å": {"C1–H2": 1.1, "C1–H3": 1.1, "C1–H4": 1.1, "C1–N5": 1.47, "N5–C6": 1.3, "C6–H7": 1.09, "C6–H8": 1.09}, "bader_charge_e": -0.91, "bader_charges_e": {"C1": 0.31, "H2": 0.02, "H3": 0.02, "H4": 0.02, "N5": -1.38, "C6": 0.59, "H7": 0.06, "H8": 0.06, "H9": -0.61}, "work_function_eV": {"clean": 4.06, "with_it": 3.6}, "largest_move_of_a_slab_atom_Å": 0.41, "wavenumbers_cm-1": "158i 67 84 101 196 218 277 430 489 556 744 933 974 1075 1086 1221 1358 1392 1430 1433 1456 1547 2921 2987 3006 3022 3110", "structure_Å": "C1 0.00 0.00 2.95; H2 -0.30 -0.95 2.49; H3 0.31 -0.18 3.99; H4 -0.87 0.67 2.95; N5 1.11 0.59 2.19; C6 1.71 1.62 2.72; H7 1.48 1.94 3.74; H8 2.60 2.02 2.23; H9 0.84 3.24 1.95; Al(s) 1.43 0.12 0.30; Al(s) 0.55 3.23 0.30"}}, "run_times": ["a search for a fragment's poses with the learned potential PET-MAD (97 atoms): 433 s on 16 vCPUs (AMD EPYC).", "a search for a step's saddles with the learned potential PET-MAD (97 atoms): 883 s on 16 vCPUs (AMD EPYC).", "rev-vdW-DF2 search for a saddle and its ends in our DFT code, with the learned potential PET-MAD choosing the steps (97 atoms): 1,105 s on 16 vCPUs (AMD EPYC).", "rev-vdW-DF2 relaxation of a slab in our DFT code (88 atoms): 45 s on 16 vCPUs (AMD EPYC).", "rev-vdW-DF2 single point on a slab in our DFT code, with a search for lower electronic states, 3 runs (88 to 97 atoms): 29 to 333 s each on 16 vCPUs (AMD EPYC).", "r²SCAN+rVV10 single point on a slab in our DFT code, with a search for lower electronic states, 2 runs (88 to 97 atoms): 112 to 191 s each on 16 vCPUs (AMD EPYC).", "optB88-vdW single point on a slab in our DFT code, with a search for lower electronic states, 2 runs (88 to 97 atoms): 32 to 89 s each on 16 vCPUs (AMD EPYC).", "RPBE single point on a slab in our DFT code, with a search for lower electronic states, 2 runs (88 to 97 atoms): 34 to 47 s each on 16 vCPUs (AMD EPYC).", "searches for saddles and their ends with a learned potential, and not DFT (97 atoms): 33 s on one shared H100.", "rev-vdW-DF2 force constants of an adsorbate by finite differences in our DFT code, 2 runs (97 atoms): 649 to 1,153 s each on 16 vCPUs (AMD EPYC)."]}